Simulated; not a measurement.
{"formula": "AgVS2", "space_group": "P6_3/mmc", "property": "magnetocrystalline anisotropy and orbital moments", "method": {"name": "r²SCAN with spin–orbit coupling, by second variation with a local stand-in for r²SCAN's exchange–correlation kernel in the spins' response", "program": "dft", "known_error": "On 20 ferromagnetic metals in our tests, given their measured structures and orders, it had the measured easy direction for 15 and the anisotropy constant within a factor of two for 10, but another order can reverse its sign."}, "notes": ["The finest k-mesh has 1,152 points, with 156 empty bands and a smearing of 0.1 eV.", "The remaining notes are on the crystal's structure and ground state.", "r²SCAN can give a metal moments that are too large, or that the real one lacks, and can choose the wrong order."], "caution": "The crystal's structure or ground state is in some doubt; see the notes after the results.", "values": {"anisotropy_constant_MJ_per_m3": null}, "structure": {"cell": {"a": 3.246, "c": 15.316}, "sites": [["Ag", "2a", 0, 0, 0], ["V", "2c", "1/3", "2/3", 0.25], ["S", "4e", 0, 0, 0.1565]], "relaxed_in": "r²SCAN", "starting_structure": "a calculated one, made by putting other elements into a structure from the Materials Project or the Crystallography Open Database and relaxing it with the learned potential PET-OMat"}, "ground_state": {"method": "r²SCAN", "program": "dft", "energy_above_hull_meV_per_atom": 6, "magnetic_order": "antiferromagnetic"}, "notes_on_the_results": {"notes": ["None of the figures below is given as a value, since r²SCAN opens a gap that the crystal lacks in its ground state.", "Spin–orbit coupling is added to the collinear state by second variation. In r²SCAN the spin moments within atomic spheres are V ±0.84, S ±0.03 μB. Without spin–orbit coupling, and on a rough k-mesh, the gap is about 0.1 eV, though the ground state's bands touch or overlap between its points.", "The easiest direction comes out as a. Spins along [120] cost 0.0038 meV per magnetic atom more, and along c, the hardest, 0.0107. The barrier between the first two is K = 0.0087 MJ/m³, to within about 0.0004 from the k-points and their smearing. The order has less symmetry than the crystal, and this is for the domain whose spins are reversed by the shortest step along [110] and kept by that along a.", "Orbital moments within atomic spheres, in second variation, with the spins along a and then along [120], and positive where parallel to the atom's spin: V −0.011 and −0.007 μB.", "In the calculated order, spins are opposed in 2/3 of the V–V pairs at 3.25 Å. The real crystal's pattern can be another.", "The remaining notes are on the crystal's structure and ground state.", "Learned potentials relaxed some other structures of this formula and put them higher, and DFT didn't calculate them, so one may still be lower.", "In its magnetic order, a distortion strains the crystal by up to 0.4% and shifts atoms by up to 0.06 Å, which is averaged out in the structure that is given.", "The ground state's bands, in r²SCAN, touch or overlap only slightly, and that functional can close a real gap."]}, "run_times": {"this_property": ["r²SCAN single point with force-theorem magnetic anisotropy, 2 runs (16 atoms, 144 k-points, spin-polarised): 46 s and 17 min (1,152-point k-mesh for the non-self-consistent bands) on 16 vCPUs.", "pymatgen, Ewald sums of magnetic dipoles: 2 s on 4 vCPUs (AMD EPYC).", "Together these used 4.7 vCPU-hours."]}}